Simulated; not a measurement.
{"formula": "CaFeSi3", "space_group": "I4mm", "property": "orbital make-up of the electronic states", "method": {"name": "r²SCAN, with Löwdin's projections of the states", "program": "our DFT code", "known_error": "In our tests on 61 crystals, our DFT code and VASP agreed within 0.05 eV on a centre and 1 point on a share nine times in ten, but another choice of orbitals often changes a share by 10 to 60% of itself, and typically moves a centre by 0.1 eV, or by 0.3 for an early metal's d and 0.7 for a metal's p."}, "notes": ["Our DFT code projects the states on free atoms' orbitals, made orthogonal by Löwdin's method, and our own script averages over energy, so counts and shares are approximate.", "A shell's centre is the mean energy of the middle 80% of its filled states, over all its element's atoms, and its marks are the means around their 10% and 90% points. Its count includes its share of the bonds, so a formally empty shell has one too.", "Energies are from the Fermi level, and states are counted down to −12 eV, or −17 for Si 3p. A shell may have gaps between its marks, so its centre is a mean and needn't be a level. Weight in a distant band can pull a mark far out, and the centre too.", "Densities of states are of both spins, and are converged to about 5%, except beside narrow peaks and in dips. Those at the Fermi level are averaged over about 0.1 eV, so beside a steep edge they take in its tail.", "The rest of the states lies in shells that aren't named, such as most elements' outer s, or in no orbital, as between the atoms. Most metals' empty p shells aren't projected on, so their neighbours' counts and shares take in part of that weight.", "The empty d shell of Ca is projected on for the shares, and not for the counts.", "The d shell of Ca is wide enough to take in part of the neighbours' states, so its weight at the Fermi level can be too high.", "The remaining notes are on the crystal's structure and ground state.", "r²SCAN puts the magnetic metals Cr, Fe and Co too low in energy beside many of their compounds, so one that has been made can seem unstable, most of all where that element is among its competing phases."], "caution": "The crystal's structure or ground state is in some doubt; see the notes after the results.", "structure": {"cell": {"a": 4.017, "c": 9.927}, "sites": [["Ca", "2a", 0, 0, 0], ["Fe", "2a", 0, 0, 0.349], ["Si", "2a", 0, 0, 0.5787], ["Si", "4b", 0, 0.5, 0.2452]], "relaxed_in": "r²SCAN", "starting_structure": "a calculated one from the Open Quantum Materials Database"}, "values": {"filled_shells": {"Fe 3d": {"electrons_per_atom": 7.2, "centre_eV": -1.64, "lower_mark_eV": -3.7, "upper_mark_eV": -0.4}, "Si 3p": {"electrons_per_atom": 3.0, "centre_eV": -3.59, "lower_mark_eV": -8.4, "upper_mark_eV": -0.8}}, "states_at_the_fermi_level_per_eV_per_atom": 0.5, "mean_states_per_eV_per_atom_in_ranges_from_the_fermi_level": {"−1.5 to 0 eV": 0.81, "−0.3 to 0 eV": 0.7, "0 to 0.3 eV": 0.37, "0 to 1.5 eV": 0.34}, "shares_at_the_fermi_level_percent": {"Fe 3d": 46, "Si 3p": 30, "Ca 3d": 11, "the rest": 13}, "states_at_the_fermi_level_per_eV_per_atom_of_its_element": {"Ca 3d": 0.28, "Fe 3d": 1.14, "Si 3p": 0.25}}, "ground_state": {"method": "r²SCAN", "program": "our DFT code", "energy_above_hull_meV_per_atom": 176, "magnetic_order": "antiferromagnetic", "kind_of_order_is_decided_in_this_method": false}, "notes_on_the_results": {"notes": ["Within 1.5 eV of the Fermi level the density of states, per eV and atom and averaged over about 0.1 eV, is highest (1.06) at −1.20 eV. It stays above half of that from −1.98 to −0.03 eV, which reaches beyond those 1.5 eV. Within 1.5 eV of the Fermi level it is lowest (0.24) at +1.10 eV.", "The remaining notes are on the crystal's structure and ground state.", "The magnetic order is undecided, since the lowest states are too close to rank with confidence. DFT often gives a metal weak moments that the real one lacks, so this one's may not be real."]}, "run_times": {"this_property": ["Our DFT code, r²SCAN single point with density of states, 2 runs (10 atoms, 294 k-points, 2,028-point k-mesh for the density of states, spin-polarised): 44 s to 1.8 min each on 16 vCPUs.", "Of these, the runs added for the analysis of the shells (methods run: r²SCAN) used 29 vCPU-minutes.", "Of these, the runs added for the analysis of the Fermi level (methods run: r²SCAN) used 12 vCPU-minutes.", "A calculation may also rest on runs that weren't added for it."]}}